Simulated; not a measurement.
{"material": "TiSi₂ on CdS(000-1)", "family": "semiconductors under one contact", "design": {"semiconductor": "CdS", "face": "(000-1)", "contact": "TiSi2"}, "name": "TiSi₂ on CdS(000-1)", "semiconductor": "CdS", "semiconductor_face": "(000-1)", "contact": "TiSi2", "contact_structure": "C54", "contact_space_group": "Fddd", "spin": "none, so any magnetic order is left out", "terminating_element": null, "segregated_element": null, "method": "Periodic cells of alternating semiconductor and contact, each with two interfaces and its own orientation of the contact, which takes the strain. The learned potential PET-MAD chose each cell's endings and arrangement. Our DFT code then relaxed all but the semiconductor's middle in r²SCAN (PAW, 480 eV). A barrier joins r²SCAN's Fermi level to the bulk's HSE06 band edges through the electrostatic potential in that middle, with spin–orbit coupling in the valence edge. It is the named face's, and the interface energy is the mean of that face's and the opposite one's. The interface energy is against the bulk semiconductor and the strained contact, whose strain energy is the learned potential's, at the chemical potentials given, which are in the middle of any range that is left free, and against the pure element for any added atoms. That with no reservoir has each cell at the potentials that favour it least, of those that the two crystals allow. A relaxation has settled once its forces are under 0.12 eV/Å and the next step promises under 0.03 eV, or once they are under 0.35 eV/Å and two steps have gained under 0.03 eV.", "check_against_measurements": {"summary": "The calculated electron barriers were compared with 84 published values, for cleanly laid metals and a few silicides on 16 semiconductors, and their difference between two semiconductors under one contact was 0.42 eV off (root mean square), or 0.38 eV without two partly finished cases. Diamond, SiC, GaN and ZnO were then set aside, as their barriers had been 0.6 to 1.2 eV off in separate checks of changing the contact, and on the other eleven it was 0.30 eV off, against 0.58 eV for predicting none, with barriers that were 0.16 eV too low on average, and nearly 0.4 eV on ZnS, ZnTe and CdTe. The difference between two contacts on one III–V crystal was worse than predicting none, and so was that between two nitrides or other such compounds on Si or Ge. On Ge, counting a later comparison, six of the seven contacts that were calculated under 0.35 eV measure 0.49 to 0.60. The ordered alloys, InAs, GaSb, AlSb, AlP, BP, BAs, BeTe, CdSe, the polar faces of CdS, compound contacts on any of these but Si and Ge, hole barriers, interface energies and the effect of changing the face are unchecked.", "properties": {"electron barrier": {"bar": "missed, with an error in a change of 0.42 eV, against a bar of 0.40 and 1.50 for predicting no change, once two partly finished cases are counted", "least_change_taken_as_resolved": "0.45 eV"}}, "failed": {"a barrier's change between two contacts on one III–V crystal": "an error in a change of 0.22 eV, against a bar of 0.40 and 0.17 for predicting no change", "a barrier's change between two nitrides or other such compounds on Si or Ge": "an error in a change of 0.36 eV, against a bar of 0.40 and 0.26 for predicting no change"}}, "notes": ["on this polar face the barrier is rough, as the potential's slope in the semiconductor's middle is followed in a straight line to the face", "every interface is clean and at 0 K; the search lets the outer 3 to 4 Å of each crystal mix, which for a reactive metal can take up most or all of the contact, as that may be only 11 Å thick", "the search is short and can miss the lowest arrangement, and the barriers have no image lowering or band bending", "the k-mesh is shifted to leave out the zone's centre, so states at a band's very edge aren't sampled; a negative barrier means that the Fermi level lies in the band, and its size is rough", "VASP supplied the band edges' small steps from the k-mesh to the true extrema, and the spin–orbit shift", "the search could add or remove outer atoms, so the element that meets the contact needn't be the one that usually ends this face"], "caution": "Some of these results are doubtful; see the notes after them.", "electron_barrier_eV": 0.37, "hole_barrier_eV": 1.8, "hse06_band_gap_eV": 2.16, "interface_energy_J_per_m2": 0.74, "interface_energy_with_no_reservoir_J_per_m2": 1.81, "values_are": "means over the cells", "cells_without_a_result": 0, "barrier_standard_error_eV": 0.19, "barrier_standard_error_is": "from these cells' scatter", "chemical_potentials_against_the_elements_eV": {"Cd": -0.81, "S": -0.81, "Ti": -0.79, "Si": -0.4}, "cells": [{"contact_face": "(010)", "contact_strains_percent": [0.7, -2.1], "area_angstrom2": 60.2, "formula": "Cd28S34Si36Ti23", "electron_barrier_eV": 0.17, "hole_barrier_eV": 1.99, "interface_energy_J_per_m2": 0.64, "rough_electron_barrier_at_the_opposite_face_eV": -0.24, "k_mesh": [4, 4, 1], "largest_force_eV_per_angstrom": 0.039, "relaxation_settled": true, "thickest_mixed_layer_angstrom": 1.1, "contact_atoms": 59, "contact_atoms_over_3.6_angstrom_from_the_semiconductors": 37, "structure_from_the_learned_potential": {"lattice_angstrom": [[8.341, 0.0, 0.0], [4.17, 7.223, 0.0], [1.25, -1.625, 39.706]], "species": ["Si", "Si", "Si", "Ti", "Ti", "Ti", "Si", "Si", "Si", "Si", "Si", "Si", "Ti", "Ti", "Ti", "S", "S", "S", "S", "Ti", "S", "Cd", "Cd", "Cd", "Cd", "S", "S", "S", "S", "Cd", "Cd", "Cd", "Cd", "S", "S", "S", "S", "Cd", "Cd", "Cd", "Cd", "S", "S", "S", "S", "Cd", "Cd", "Cd", "Cd", "S", "S", "S", "S", "Cd", "Cd", "Cd", "Cd", "S", "S", "S", "S", "Cd", "Cd", "Cd", "Cd", "S", "S", "S", "S", "Cd", "Cd", "Cd", "S", "S", "S", "S", "Cd", "Ti", "Si", "Ti", "S", "Ti", "Ti", "Si", "Si", "Si", "Si", "Si", "Ti", "Ti", "Ti", "Si", "Si", "Si", "Si", "Si", "Si", "Ti", "Ti", "Ti", "Si", "Si", "Si", "Si", "Si", "Si", "Ti", "Ti", "Ti", "Si", "Si", "Si", "Si", "Si", "Si", "Ti", "Ti", "Ti", "Si", "Si", "Si"], "cartesian_positions_angstrom": [[8.311, 7.129, -15.829], [8.336, 2.342, -15.8], [4.198, 4.761, -15.772], [2.105, 3.553, -15.109], [6.238, 1.112, -15.102], [6.249, 5.949, -14.943], [8.388, 4.7, -14.306], [4.144, 7.207, -14.323], [4.169, 2.32, -14.33], [2.054, 1.218, -13.812], [10.463, 5.956, -13.761], [6.29, 3.439, -13.904], [8.266, 7.097, -13.072], [4.26, 4.706, -12.939], [8.351, 2.394, -12.836], [6.245, 6.12, -12.36], [2.1, 3.475, -11.605], [6.228, 3.3, -11.659], [8.123, 0.697, -11.128], [2.085, 1.096, -11.195], [4.437, 0.768, -10.981], [10.446, 3.697, -9.027], [6.255, 3.623, -9.093], [12.424, 7.254, -8.653], [8.407, 7.149, -8.6], [2.094, 1.248, -8.148], [4.195, 4.816, -8.132], [8.332, 4.735, -8.094], [6.232, 1.319, -7.978], [6.256, 1.204, -5.5], [8.341, 4.816, -5.5], [2.085, 1.204, -5.5], [4.17, 4.816, -5.5], [0.0, 0.0, -4.666], [10.426, 3.612, -4.666], [8.341, 7.223, -4.666], [6.256, 3.612, -4.666], [0.0, 0.0, -2.112], [10.426, 3.612, -2.112], [8.341, 7.223, -2.112], [6.256, 3.612, -2.112], [6.256, 1.204, -1.277], [8.341, 4.816, -1.277], [2.085, 1.204, -1.277], [4.17, 4.816, -1.277], [6.256, 1.204, 1.277], [8.341, 4.816, 1.277], [2.085, 1.204, 1.277], [4.17, 4.816, 1.277], [0.0, 0.0, 2.112], [10.426, 3.612, 2.112], [8.341, 7.223, 2.112], [6.256, 3.612, 2.112], [0.0, 0.0, 4.666], [10.426, 3.612, 4.666], [8.341, 7.223, 4.666], [6.256, 3.612, 4.666], [6.256, 1.204, 5.5], [8.341, 4.816, 5.5], [2.085, 1.204, 5.5], [4.17, 4.816, 5.5], [2.176, 1.142, 8.006], [4.377, 4.835, 8.02], [5.991, 1.105, 8.059], [8.299, 4.868, 8.056], [2.175, 3.647, 8.556], [8.278, 0.07, 8.63], [6.317, 3.501, 9.067], [8.196, 7.133, 9.175], [2.671, 3.78, 10.926], [8.423, 0.52, 11.04], [6.347, 3.34, 11.594], [4.547, 5.308, 11.956], [5.983, 0.65, 12.06], [1.966, 1.715, 12.207], [9.093, 4.681, 12.377], [7.706, 6.936, 12.2], [10.976, 5.816, 13.4], [6.995, 3.44, 14.12], [9.518, 3.072, 14.249], [8.131, 0.525, 14.396], [5.393, 5.526, 14.384], [5.684, 0.861, 14.474], [7.594, 6.797, 14.936], [3.354, 4.175, 15.146], [9.589, 5.57, 15.607], [5.423, 3.102, 15.764], [1.458, 0.479, 15.918], [7.525, 4.414, 16.415], [3.348, 1.915, 16.443], [11.686, 6.654, 16.496], [9.549, 3.083, 17.039], [5.452, 0.718, 17.16], [5.408, 5.463, 17.188], [7.509, 1.921, 17.736], [3.314, 4.277, 17.727], [7.501, 6.749, 17.725], [5.435, 3.114, 18.48], [9.59, 5.531, 18.426], [1.229, 0.705, 18.487], [7.514, 4.328, 19.202], [11.666, 6.72, 19.233], [3.332, 1.912, 19.204], [9.589, 3.118, 19.787], [5.419, 5.518, 19.827], [5.42, 0.715, 19.81], [3.331, 4.313, 20.53], [7.506, 6.734, 20.514], [7.508, 1.916, 20.523], [9.588, 5.523, 21.248], [1.246, 0.706, 21.255], [5.422, 3.12, 21.265], [7.508, 4.329, 21.876], [11.666, 6.719, 21.874], [3.337, 1.914, 21.854], [5.416, 5.527, 22.595], [5.41, 0.71, 22.617], [9.594, 3.111, 22.598], [7.492, 6.729, 23.297], [7.504, 1.921, 23.247], [3.337, 4.316, 23.376]]}, "structure_relaxed_in_r2scan": {"lattice_angstrom": [[8.341, 0.0, 0.0], [4.17, 7.223, 0.0], [1.26, -1.63, 39.79]], "species": ["Si", "Si", "Si", "Ti", "Ti", "Ti", "Si", "Si", "Si", "Si", "Si", "Si", "Ti", "Ti", "Ti", "S", "S", "S", "S", "Ti", "S", "Cd", "Cd", "Cd", "Cd", "S", "S", "S", "S", "Cd", "Cd", "Cd", "Cd", "S", "S", "S", "S", "Cd", "Cd", "Cd", "Cd", "S", "S", "S", "S", "Cd", "Cd", "Cd", "Cd", "S", "S", "S", "S", "Cd", "Cd", "Cd", "Cd", "S", "S", "S", "S", "Cd", "Cd", "Cd", "Cd", "S", "S", "S", "S", "Cd", "Cd", "Cd", "S", "S", "S", "S", "Cd", "Ti", "Si", "Ti", "S", "Ti", "Ti", "Si", "Si", "Si", "Si", "Si", "Ti", "Ti", "Ti", "Si", "Si", "Si", "Si", "Si", "Si", "Ti", "Ti", "Ti", "Si", "Si", "Si", "Si", "Si", "Si", "Ti", "Ti", "Ti", "Si", "Si", "Si", "Si", "Si", "Si", "Ti", "Ti", "Ti", "Si", "Si", "Si"], "cartesian_positions_angstrom": [[8.303, 7.139, -15.875], [8.33, 2.336, -15.864], [4.174, 4.776, -15.81], [2.088, 3.562, -15.162], [6.213, 1.132, -15.164], [6.229, 5.96, -14.979], [8.38, 4.71, -14.404], [4.111, 7.241, -14.385], [4.139, 2.334, -14.383], [2.04, 1.242, -13.836], [10.455, 5.986, -13.776], [6.252, 3.457, -13.948], [8.224, 7.069, -13.094], [4.23, 4.735, -13.005], [8.312, 2.397, -12.838], [6.22, 6.106, -12.389], [2.153, 3.52, -11.615], [6.292, 3.257, -11.699], [8.184, 0.748, -11.081], [2.115, 1.161, -11.269], [4.436, 0.722, -10.992], [10.469, 3.683, -9.051], [6.26, 3.552, -9.119], [12.458, 7.246, -8.651], [8.402, 7.086, -8.655], [2.124, 1.239, -8.098], [4.222, 4.795, -8.111], [8.331, 4.678, -8.076], [6.224, 1.268, -7.959], [6.256, 1.204, -5.5], [8.341, 4.816, -5.5], [2.085, 1.204, -5.5], [4.17, 4.816, -5.5], [0.0, 0.0, -4.666], [10.426, 3.612, -4.666], [8.341, 7.223, -4.666], [6.256, 3.612, -4.666], [0.0, 0.0, -2.112], [10.426, 3.612, -2.112], [8.341, 7.223, -2.112], [6.256, 3.612, -2.112], [6.256, 1.204, -1.277], [8.341, 4.816, -1.277], [2.085, 1.204, -1.277], [4.17, 4.816, -1.277], [6.256, 1.204, 1.277], [8.341, 4.816, 1.277], [2.085, 1.204, 1.277], [4.17, 4.816, 1.277], [0.0, 0.0, 2.112], [10.426, 3.612, 2.112], [8.341, 7.223, 2.112], [6.256, 3.612, 2.112], [0.0, 0.0, 4.666], [10.426, 3.612, 4.666], [8.341, 7.223, 4.666], [6.256, 3.612, 4.666], [6.256, 1.204, 5.5], [8.341, 4.816, 5.5], [2.085, 1.204, 5.5], [4.17, 4.816, 5.5], [2.182, 1.145, 8.019], [4.38, 4.828, 8.038], [6.016, 1.122, 8.065], [8.299, 4.844, 8.076], [2.183, 3.642, 8.565], [8.293, 0.064, 8.627], [6.312, 3.499, 9.102], [8.223, 7.132, 9.103], [2.704, 3.732, 10.954], [8.384, 0.501, 11.056], [6.26, 3.309, 11.692], [4.509, 5.307, 11.976], [5.918, 0.628, 12.029], [1.979, 1.652, 12.172], [9.123, 4.631, 12.376], [7.644, 6.811, 12.333], [10.913, 5.808, 13.439], [7.029, 3.438, 14.178], [9.555, 3.028, 14.227], [8.143, 0.572, 14.39], [5.36, 5.531, 14.411], [5.669, 0.907, 14.473], [7.572, 6.814, 15.005], [3.348, 4.11, 15.091], [9.592, 5.584, 15.712], [5.413, 3.135, 15.827], [1.418, 0.571, 15.939], [7.533, 4.398, 16.446], [3.358, 1.918, 16.472], [11.701, 6.68, 16.47], [9.567, 3.1, 17.051], [5.47, 0.724, 17.18], [5.424, 5.496, 17.207], [7.519, 1.943, 17.774], [3.324, 4.295, 17.758], [7.513, 6.757, 17.78], [5.439, 3.128, 18.502], [9.594, 5.533, 18.467], [1.236, 0.709, 18.498], [7.52, 4.338, 19.234], [11.669, 6.725, 19.221], [3.342, 1.918, 19.225], [9.597, 3.124, 19.846], [5.422, 5.53, 19.859], [5.43, 0.719, 19.866], [3.34, 4.321, 20.538], [7.511, 6.738, 20.54], [7.517, 1.921, 20.536], [9.597, 5.524, 21.26], [1.25, 0.708, 21.279], [5.432, 3.134, 21.284], [7.511, 4.342, 21.917], [11.675, 6.724, 21.892], [3.348, 1.922, 21.864], [5.415, 5.533, 22.633], [5.419, 0.712, 22.651], [9.608, 3.113, 22.63], [7.499, 6.736, 23.309], [7.503, 1.936, 23.272], [3.334, 4.328, 23.394]]}}, {"contact_face": "(001)", "contact_strains_percent": [1.3, 0.7], "area_angstrom2": 60.2, "formula": "Cd27S32Si44Ti26", "electron_barrier_eV": 0.56, "hole_barrier_eV": 1.6, "interface_energy_J_per_m2": 0.84, "rough_electron_barrier_at_the_opposite_face_eV": -0.24, "depth_of_the_deepest_atom_whose_bonding_differs_from_the_bulks_angstrom": 3.6, "k_mesh": [4, 4, 1], "largest_force_eV_per_angstrom": 0.082, "relaxation_settled": true, "thickest_mixed_layer_angstrom": 0.1, "contact_atoms": 70, "contact_atoms_over_3.6_angstrom_from_the_semiconductors": 51, "structure_from_the_learned_potential": {"lattice_angstrom": [[8.341, 0.0, 0.0], [4.17, 7.223, 0.0], [-2.245, -2.569, 41.213]], "species": ["Si", "Si", "Si", "Si", "Ti", "Si", "Si", "Ti", "Ti", "Si", "Si", "Ti", "Ti", "Si", "Ti", "Ti", "S", "S", "S", "S", "Cd", "Cd", "Cd", "Cd", "S", "S", "S", "S", "Cd", "Cd", "Cd", "Cd", "S", "S", "S", "S", "Cd", "Cd", "Cd", "Cd", "S", "S", "S", "S", "Cd", "Cd", "Cd", "Cd", "S", "S", "S", "S", "Cd", "Cd", "Cd", "Cd", "S", "S", "S", "S", "Cd", "Cd", "Cd", "Cd", "S", "S", "S", "S", "Cd", "Cd", "S", "Cd", "S", "Ti", "S", "S", "Ti", "Ti", "Si", "Si", "Ti", "Si", "Si", "Si", "Ti", "Si", "Si", "Si", "Ti", "Si", "Ti", "Si", "Si", "Ti", "Ti", "Ti", "Si", "Si", "Si", "Si", "Si", "Si", "Ti", "Ti", "Ti", "Si", "Si", "Si", "Si", "Si", "Si", "Ti", "Ti", "Ti", "Si", "Si", "Si", "Si", "Si", "Si", "Ti", "Ti", "Ti", "Si", "Si", "Si", "Si", "Si", "Si"], "cartesian_positions_angstrom": [[7.901, 2.045, -14.49], [2.502, 2.013, -14.469], [3.792, 4.303, -14.44], [6.569, 4.303, -14.427], [5.196, 1.826, -14.445], [10.847, 6.764, -14.358], [7.872, 6.783, -14.349], [9.36, 4.445, -14.348], [5.187, 6.8, -14.294], [9.371, 2.397, -12.655], [5.165, 3.338, -12.484], [11.587, 5.352, -12.246], [7.111, 5.398, -12.242], [9.377, 6.912, -12.281], [7.3, 1.044, -12.261], [3.088, 1.022, -12.188], [9.344, 4.571, -11.814], [5.133, 6.786, -11.695], [6.826, 3.176, -11.074], [3.519, 3.147, -11.028], [4.092, -0.07, -9.519], [10.464, 3.606, -8.636], [6.319, 3.54, -8.558], [8.333, 0.107, -8.56], [8.401, 4.9, -8.088], [6.1, 1.073, -8.095], [2.18, 1.158, -8.095], [4.243, 4.874, -8.036], [6.256, 1.204, -5.5], [8.341, 4.816, -5.5], [2.085, 1.204, -5.5], [4.17, 4.816, -5.5], [0.0, 0.0, -4.666], [10.426, 3.612, -4.666], [8.341, 7.223, -4.666], [6.256, 3.612, -4.666], [0.0, 0.0, -2.112], [10.426, 3.612, -2.112], [8.341, 7.223, -2.112], [6.256, 3.612, -2.112], [6.256, 1.204, -1.277], [8.341, 4.816, -1.277], [2.085, 1.204, -1.277], [4.17, 4.816, -1.277], [6.256, 1.204, 1.277], [8.341, 4.816, 1.277], [2.085, 1.204, 1.277], [4.17, 4.816, 1.277], [0.0, 0.0, 2.112], [10.426, 3.612, 2.112], [8.341, 7.223, 2.112], [6.256, 3.612, 2.112], [0.0, 0.0, 4.666], [10.426, 3.612, 4.666], [8.341, 7.223, 4.666], [6.256, 3.612, 4.666], [6.256, 1.204, 5.5], [8.341, 4.816, 5.5], [2.085, 1.204, 5.5], [4.17, 4.816, 5.5], [5.983, 1.031, 8.02], [2.098, 1.396, 8.051], [4.18, 4.837, 8.051], [8.465, 4.724, 8.057], [6.28, 3.498, 8.569], [8.289, 0.108, 8.576], [8.104, 7.09, 8.996], [2.204, 3.708, 9.2], [6.38, 3.206, 11.032], [8.325, 0.309, 11.045], [4.699, 5.085, 11.588], [7.931, 6.742, 11.557], [5.962, 0.823, 11.828], [2.535, 3.979, 11.902], [8.471, 4.279, 12.042], [1.925, 1.659, 12.031], [4.922, 5.374, 13.99], [9.261, 2.917, 14.021], [2.445, 0.307, 14.0], [3.703, 3.006, 14.1], [5.174, 0.659, 14.117], [10.604, 5.368, 14.117], [8.02, 0.645, 14.283], [6.385, 2.964, 14.284], [2.946, 1.746, 16.168], [9.835, 4.254, 16.15], [4.315, 4.163, 16.183], [5.694, 6.585, 16.188], [11.273, 6.607, 16.221], [8.523, 6.564, 16.207], [7.115, 4.247, 16.258], [8.542, 1.825, 16.286], [5.741, 1.827, 16.286], [7.108, 6.601, 18.347], [7.124, 1.795, 18.383], [2.925, 4.204, 18.33], [8.523, 4.152, 18.356], [4.35, 6.574, 18.324], [4.343, 1.753, 18.336], [1.565, 1.826, 18.34], [5.688, 4.221, 18.336], [9.854, 6.654, 18.332], [9.197, 5.405, 20.457], [0.856, 0.587, 20.449], [5.028, 2.992, 20.462], [3.62, 0.622, 20.456], [7.793, 3.039, 20.473], [3.612, 5.44, 20.447], [2.276, 2.96, 20.46], [6.428, 5.361, 20.455], [6.436, 0.542, 20.465], [5.031, 0.593, 22.576], [9.205, 3.0, 22.578], [5.014, 5.396, 22.565], [10.607, 5.361, 22.568], [2.273, 0.552, 22.551], [6.448, 2.965, 22.588], [3.619, 3.034, 22.576], [7.771, 5.416, 22.565], [7.786, 0.634, 22.563], [11.293, 6.608, 24.663], [2.943, 1.782, 24.671], [7.11, 4.196, 24.733], [5.708, 1.832, 24.703], [9.919, 4.222, 24.717], [5.726, 6.646, 24.64], [4.319, 4.168, 24.715], [8.504, 6.552, 24.636], [8.521, 1.755, 24.7]]}, "structure_relaxed_in_r2scan": {"lattice_angstrom": [[8.341, 0.0, 0.0], [4.17, 7.223, 0.0], [-2.214, -2.536, 41.285]], "species": ["Si", "Si", "Si", "Si", "Ti", "Si", "Si", "Ti", "Ti", "Si", "Si", "Ti", "Ti", "Si", "Ti", "Ti", "S", "S", "S", "S", "Cd", "Cd", "Cd", "Cd", "S", "S", "S", "S", "Cd", "Cd", "Cd", "Cd", "S", "S", "S", "S", "Cd", "Cd", "Cd", "Cd", "S", "S", "S", "S", "Cd", "Cd", "Cd", "Cd", "S", "S", "S", "S", "Cd", "Cd", "Cd", "Cd", "S", "S", "S", "S", "Cd", "Cd", "Cd", "Cd", "S", "S", "S", "S", "Cd", "Cd", "S", "Cd", "S", "Ti", "S", "S", "Ti", "Ti", "Si", "Si", "Ti", "Si", "Si", "Si", "Ti", "Si", "Si", "Si", "Ti", "Si", "Ti", "Si", "Si", "Ti", "Ti", "Ti", "Si", "Si", "Si", "Si", "Si", "Si", "Ti", "Ti", "Ti", "Si", "Si", "Si", "Si", "Si", "Si", "Ti", "Ti", "Ti", "Si", "Si", "Si", "Si", "Si", "Si", "Ti", "Ti", "Ti", "Si", "Si", "Si", "Si", "Si", "Si"], "cartesian_positions_angstrom": [[7.86, 2.002, -14.509], [2.464, 1.974, -14.474], [3.715, 4.304, -14.433], [6.53, 4.264, -14.436], [5.146, 1.764, -14.416], [10.814, 6.713, -14.356], [7.807, 6.742, -14.351], [9.317, 4.416, -14.335], [5.136, 6.799, -14.281], [9.328, 2.393, -12.661], [5.131, 3.352, -12.503], [11.59, 5.322, -12.238], [7.024, 5.346, -12.275], [9.322, 6.888, -12.264], [7.226, 1.031, -12.301], [3.059, 1.006, -12.2], [9.313, 4.586, -11.807], [5.108, 6.807, -11.629], [6.805, 3.132, -11.075], [3.479, 3.109, -11.002], [4.197, 0.028, -9.548], [10.459, 3.603, -8.676], [6.345, 3.571, -8.572], [8.388, 0.1, -8.638], [8.424, 4.937, -8.086], [6.178, 1.1, -8.061], [2.215, 1.164, -8.074], [4.247, 4.873, -8.026], [6.256, 1.204, -5.5], [8.341, 4.816, -5.5], [2.085, 1.204, -5.5], [4.17, 4.816, -5.5], [0.0, 0.0, -4.666], [10.426, 3.612, -4.666], [8.341, 7.223, -4.666], [6.256, 3.612, -4.666], [0.0, 0.0, -2.112], [10.426, 3.612, -2.112], [8.341, 7.223, -2.112], [6.256, 3.612, -2.112], [6.256, 1.204, -1.277], [8.341, 4.816, -1.277], [2.085, 1.204, -1.277], [4.17, 4.816, -1.277], [6.256, 1.204, 1.277], [8.341, 4.816, 1.277], [2.085, 1.204, 1.277], [4.17, 4.816, 1.277], [0.0, 0.0, 2.112], [10.426, 3.612, 2.112], [8.341, 7.223, 2.112], [6.256, 3.612, 2.112], [0.0, 0.0, 4.666], [10.426, 3.612, 4.666], [8.341, 7.223, 4.666], [6.256, 3.612, 4.666], [6.256, 1.204, 5.5], [8.341, 4.816, 5.5], [2.085, 1.204, 5.5], [4.17, 4.816, 5.5], [5.956, 1.061, 8.028], [2.074, 1.468, 8.055], [4.168, 4.879, 8.05], [8.421, 4.79, 8.07], [6.252, 3.53, 8.552], [8.274, 0.147, 8.528], [8.068, 7.156, 8.982], [2.176, 3.788, 9.155], [6.371, 3.274, 11.02], [8.335, 0.34, 10.991], [4.65, 5.122, 11.611], [7.81, 6.956, 11.614], [5.995, 0.878, 11.796], [2.471, 4.029, 11.905], [8.424, 4.411, 11.973], [1.857, 1.746, 11.961], [4.935, 5.188, 14.015], [9.201, 3.028, 13.966], [2.955, -0.555, 14.387], [3.59, 2.967, 14.136], [5.281, 0.627, 14.099], [10.643, 5.3, 14.171], [9.056, 0.525, 14.522], [6.376, 2.958, 14.332], [2.891, 1.679, 16.184], [9.849, 4.229, 16.209], [4.292, 4.088, 16.241], [5.616, 6.486, 16.411], [11.324, 6.627, 16.234], [8.63, 6.558, 16.289], [7.103, 4.322, 16.253], [8.446, 1.96, 16.302], [5.723, 1.772, 16.306], [7.122, 6.589, 18.407], [7.104, 1.786, 18.418], [2.914, 4.178, 18.372], [8.52, 4.137, 18.407], [4.28, 6.562, 18.442], [4.321, 1.742, 18.373], [1.512, 1.796, 18.364], [5.68, 4.21, 18.381], [9.905, 6.646, 18.417], [9.184, 5.389, 20.518], [0.845, 0.575, 20.511], [5.008, 2.986, 20.51], [3.606, 0.611, 20.516], [7.771, 3.029, 20.524], [3.59, 5.408, 20.526], [2.252, 2.935, 20.509], [6.412, 5.356, 20.517], [6.433, 0.548, 20.53], [5.019, 0.575, 22.633], [9.187, 2.989, 22.637], [5.002, 5.381, 22.634], [10.595, 5.345, 22.628], [2.263, 0.55, 22.614], [6.426, 2.952, 22.648], [3.597, 3.021, 22.638], [7.76, 5.402, 22.631], [7.776, 0.626, 22.625], [11.283, 6.587, 24.719], [2.917, 1.769, 24.752], [7.091, 4.184, 24.807], [5.691, 1.804, 24.771], [9.898, 4.197, 24.791], [5.708, 6.64, 24.714], [4.297, 4.161, 24.79], [8.48, 6.557, 24.706], [8.512, 1.744, 24.772]]}}], "notes_on_the_results": {"notes": ["in cells 1 and 2 the two interfaces together are rich in the semiconductor's anions, as the search could choose among a face's endings and add atoms; a real contact with fewer to draw on could have another barrier", "at electron barriers under 0.18 eV the Fermi level is inside r²SCAN's own conduction band, whose electrons may hold the barrier up", "the search could add or remove atoms at the chemical potentials given, as if from a reservoir, and the interface energy includes what that gained; had the two crystals been their only source, with pure elements left over, the same cells would give 1.81 J/m², or less if those elements reacted in turn", "the calculated gap is 0.2 to 0.4 eV narrower than the measured one"]}, "run_times": ["structure search with the learned potential PET-MAD, 2 runs (121 to 129 atoms): 613 to 929 s each on 16 vCPUs (AMD EPYC).", "r²SCAN relaxation in our DFT code, 2 runs (121 to 129 atoms): 228 to 277 s each on 16 vCPUs (AMD EPYC, Intel Xeon).", "r²SCAN single point in our DFT code (121 atoms): 399 s on 16 vCPUs (AMD EPYC).", "r²SCAN single point in our DFT code (129 atoms): 160 s on 16 vCPUs (AMD EPYC)."]}